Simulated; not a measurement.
{"formula": "Bi2Se3", "space_group": "Pnma", "property": "electronic permittivity and Born charges", "method": {"name": "HSE06 perturbation theory, with the ions held, on the structure from r²SCAN+rVV10", "program": "dft", "known_error": "In our tests of HSE06 on 19 crystals without moments, the electronic permittivity was typically 2% from the measured one, and at worst 35% too low."}, "notes": ["Those differ slightly, which adds to the error of any difference between the runs, and can by itself fail a check.", "The structure's stability wasn't tested in HSE06.", "The values leave out spin–orbit coupling.", "The remaining notes are on the crystal's structure and ground state.", "A real form can lie above another if it is made at high pressure or temperature. DFT can also misrank two forms, as r²SCAN puts rutile above anatase, and hcp Co above bcc.", "Without spin–orbit coupling, the gap in r²SCAN+rVV10 of a compound of Pb, Bi or Po can be far wider than the real one, as it is in PbTe and Bi₂Te₃.", "With spin–orbit coupling a gap in r²SCAN+rVV10 is usually too narrow, so it needn't be nearer the real one than the gap without."], "caution": "Some of these results are doubtful; see the notes after them.", "values": {"electronic_permittivity": null, "refractive_index": null, "principal_refractive_indices": null, "birefringence": null, "reflectance_below_the_gap": null, "electronic_polarisability_Å3_per_formula_unit": null, "electronic_permittivity_tensor": null, "born_charges_e": null}, "structure": {"cell": {"a": 11.963, "b": 4.121, "c": 11.541}, "sites": [["Bi", "4c", 0.0147, 0.25, 0.171], ["Bi", "4c", 0.3449, 0.25, 0.9614], ["Se", "4c", 0.0534, 0.25, 0.633], ["Se", "4c", 0.2161, 0.25, 0.3027], ["Se", "4c", 0.3745, 0.25, 0.5531]], "relaxed_in": "r²SCAN+rVV10", "starting_structure": "a measured one from the Crystallography Open Database"}, "ground_state": {"method": "r²SCAN+rVV10", "program": "dft", "energy_above_hull_meV_per_atom": 11, "magnetic_order": "none"}, "notes_on_the_results": {"notes": ["The numbers that follow are only as calculated, and are too unsure to count as results. The response to a field didn't converge with the k-points of our usual mesh, and a run on a finer one gave no result.", "Electronic permittivity ε∞, with the ions held: 10.11 along a, 14.74 along b and 15.41 along c, with a mean of 13.42. Well below the gap and above the vibrations, the mean gives a refractive index of 3.664, and the birefringence is 0.746. Light that passes straight through the layers has indices of 3.840 and 3.926, which differ by 0.086.", "Born charges in e, as means over directions: Bi1 +5.67 (principal values +3.23, +5.81 and +7.98), Bi2 +4.91 (principal values +3.31, +4.62 and +6.81), Se1 −3.63 (principal values −4.83, −4.24 and −1.84), Se2 −3.22 (principal values −3.86, −3.79 and −2.01), Se3 −3.73 (principal values −4.59, −4.49 and −2.12).", "Where the gap without exact exchange is narrow or closed, as it is here, HSE06's electronic permittivity can be far off.", "The remaining notes are on the crystal's structure and ground state.", "The crystal lies 11 meV per atom above another structure of this formula, a measured one (COD 9011965) in space group R-3m.", "The ground state's band edges weren't searched for again with spin–orbit coupling, so its gap with that may be too wide."]}, "run_times": {"this_property": ["HSE06 single point (20 atoms, 20 k-points): 46 s on 16 vCPUs (AMD EPYC).", "HSE06 DFPT permittivity and Born charges with their ground state (20 atoms, 20 k-points): 36 min on 32 vCPUs (AMD EPYC).", "r²SCAN DFPT permittivity and Born charges with their ground state (20 atoms, 20 k-points): 5.0 min on 16 vCPUs (AMD EPYC).", "r²SCAN DFPT permittivity and Born charges with their ground state (20 atoms, 40 k-points, further k-points of its own for the field's response): 2.7 min on 16 vCPUs (AMD EPYC).", "HSE06 DFPT permittivity and Born charges with their ground state, unfinished (20 atoms, 81 k-points): 10 h on 32 vCPUs (AMD EPYC).", "Together these used 342 vCPU-hours."]}}